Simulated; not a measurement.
{"step": "As–H → H in one of that atom's back bonds", "site": "a dangling bond on As, backed by two Ga and one Al", "place": "1.0 Å into the GaAs from interface 2, the lower As-terminated (001) face of GaAs under Al₂O₃", "stack": "Al₂O₃ on As-terminated GaAs(001)", "series": ["the step X–H → H in one of that atom's back bonds (X is the site's own atom), at the dangling bonds in a stack of Al₂O₃ on As-terminated GaAs(001)"], "model": "The clean cell has 242 atoms and is 11.3 × 11.3 Å in the plane. It repeats 19 Å of GaAs and 12 Å of amorphous Al₂O₃, with no vacuum. The cell is a periodic stack of 19 Å of GaAs(001), at its own r²SCAN lattice in the plane, and 12 Å of amorphous Al₂O₃, of about 3.1 g/cm³. The channel's two faces have 12 As–Al and 4 As–H bonds, and 4 As–As between their own atoms. The film has just enough oxygen to close every shell. The learned potentials NEP89 and PET-MAD melted the film and cooled it over about 110 ps, with restraints that kept the faces' chosen bonds, the layers and a small dipole, and kept it from crystallising. It was chosen from several such quenches for a clean gap and a weak field in the channel, in r²SCAN. r²SCAN made and undid 24 defects in it, to let it settle, and relaxed its atoms and its period. A real interface has many local structures, and this is only one model. Its faces' As was allowed to bond to the film's metal but not to O, which sets a large dipole. Eight As atoms there are threefold. In HSE06 the film's bands, and probably its defects' levels with them, lie 1.0 eV lower against the channel than on a cation-terminated (001) face, and the barrier for electrons is 0.4 eV in place of 1.4. Measured barriers are nearer the latter.", "method": "Plane-wave PAW DFT, with waves that fade out about a cutoff of 510 eV and end at 561, the one k-point (¼, ¼, ¼) and 0.01 eV of Gaussian smearing. A model of springs sketched routes for this step, with its possible partners and the sides from which they meet. PET-MAD and another learned potential followed those, and proposed 4 routes. The meta-GGA r²SCAN took a single point at each one's top, and relaxed the ends of each, with all atoms free in a fixed lattice.", "no_result": "No barrier could be calculated, as no route that was tried had both two stable ends and a converged band.", "each_route_in_r²SCAN": ["Both its ends relaxed to the same bonds.", "Its end relaxed to the start's bonds, or most of the way.", "Its end relaxed to the start's bonds, or most of the way.", "Its end relaxed to the start's bonds, or most of the way."], "what_one_route's_ends_relaxed_to_in_r²SCAN": {"start": [{"atom": "H243", "bonds_angstrom": {"As3": 1.52}}, {"atom": "As3", "bonds_angstrom": {"H243": 1.52, "Ga11": 2.434, "Ga12": 2.473, "Al184": 2.797}, "bond_angles_degrees": [90.3, 91.5, 92.4, 103.9, 118.8, 137.0]}, {"atom": "Al184", "bonds_angstrom": {"O215": 1.859, "O196": 1.859, "O125": 1.879, "O208": 1.894, "O181": 1.948, "As3": 2.797}}], "end": [{"atom": "H243", "bonds_angstrom": {"As3": 1.541}}, {"atom": "As3", "bonds_angstrom": {"H243": 1.541, "Ga11": 2.43, "Ga12": 2.457}, "bond_angles_degrees": [95.6, 96.1, 103.6]}, {"atom": "Al184", "bonds_angstrom": {"O196": 1.838, "O215": 1.84, "O125": 1.858, "O181": 1.866, "O208": 1.88}}]}, "run_times": ["r²SCAN relaxation (242 atoms): 146 s on 16 vCPUs (AMD EPYC).", "r²SCAN single point with a search for lower states in the DFT code (242 atoms): 100 s on 32 vCPUs (AMD EPYC).", "sketches of the reaction's routes from a model of springs: 8 s on 2 vCPUs (AMD EPYC).", "searches for saddles and their ends with a learned potential, and not DFT (242 atoms): 7 s on one shared H100.", "search of the reaction's routes with the learned potential PET-MAD (242 atoms): 866 s on 16 vCPUs (Intel Xeon).", "r²SCAN single point, 4 runs (242 atoms): 62 to 93 s each on 16 vCPUs (AMD EPYC).", "r²SCAN relaxation of a reaction's end in the DFT code, 5 runs (242 atoms): 138 to 554 s each on 16 vCPUs (AMD EPYC, Intel Xeon)."]}